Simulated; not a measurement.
{"material": "A free film of rock salt (Fm-3m) MgO with (210) faces, 16 layers of cations thick, in a 2×1 cell, at its crystal's own lattice, with 2 × (H2O taken up) on each face of the cell", "series": ["A free film of rock salt (Fm-3m) MgO with (210) faces, 16 layers of cations thick, in a 2×1 cell, at its crystal's own lattice, with n × (H2O taken up) on each face of the cell. What changes is the number n.", "A free film of rock salt (Fm-3m) MgO with (210) faces, 16 layers of cations thick, in a 2×1 cell, at its crystal's own lattice, with both faces ended alike. What changes is the ending."], "method": "Plane-wave PAW DFT in VASP 6.6.1, with static nuclei and a 600 eV cutoff, on a neutral periodic film of Mg32O36H8 with 14 Å of vacuum and a dipole correction. It was cut from the crystal's r²SCAN+rVV10 structure (indexed on a cell of 4.187, 4.187 and 4.187 Å at 90.0°, 90.0° and 90.0°), with a face of 8.374 × 5.128 Å at 65.9°. Energies are on a 1×4 k-mesh that is shifted off Γ. Levels are on a 2×4 one with Γ, which can miss a band's edge, and so are HSE06's energies, as differences from r²SCAN+rVV10's. One-shot HSE06 is HSE06's energy and levels on r²SCAN+rVV10's orbitals, without self-consistency. There is no vibrational energy, substrate or electrode. The learned potential PET-MAD, with an electrostatic term of ours, relaxed 543 arrangements of a face on 1 cut of the crystal, with the inside held, and then 17 whole films. With its steps, r²SCAN+rVV10 relaxed 2 structures, and this is the lowest that keeps the phase. The others ended +0.00 eV from it. No larger cell was searched, and no other phase unless the film fell into it. Its cations were cut only as they can be in the face's smallest cell. Every atom was free, with no symmetry. The other functionals' values are single points on that structure and on its crystal's. By our own marks, a film keeps its phase if at most a twentieth of its middle layers' bonds break, as few are new, and as vectors they lie within 0.35 Å of the crystal's on average. A bond that moves by over 1.2 Å counts as broken.", "known_errors": ["r²SCAN+rVV10's adsorption energies of water, with no vibrations, against 10 heats measured on oxides' powders: 39% off on average (our mark is 25%), and 10 are too large in size; the changes between them are 59% off (mark 50%), and 26 of 33 go the right way. This missed our marks.", "r²SCAN+rVV10's adsorption energies of water and ammonia, with no vibrations, against 6 from thermal desorption off single faces of TiO2 and MgO: 24% off on average (our mark is 25%), and 5 are too large in size; the changes between them are 40% off (mark 50%), and 6 of 6 go the right way. This met our marks.", "r²SCAN+rVV10's surface energies with water, against 7 measured on powders: 62% off on average (our mark is 25%), and 0 are too large in size; the changes between them are 92% off (mark 50%), and 13 of 17 go the right way. This missed our marks.", "The crystals' ionisation energies in HSE06, one-shot or self-consistent, against 9 from photoemission on oxides and GaN: 7% off on average (our mark is 10%), and 3 are too large in size; the changes between them are 71% off (mark 50%), and 24 of 27 go the right way. This missed our marks.", "A search with twice the effort, from another seed, found a lower form, by over 0.02 J/m², in 3 of 34 films with an ending or moved ions that keep their phase. The largest gain was 0.09 J/m², or 8% of their mean surface energy.", "The records give the forms so found, but a film with no such start may have missed as much.", "With hydrogen on the faces, the levels depend on which of several nearly tied arrangements is lowest. In 33 of our first 94 watered films with several forms, those within 0.1 eV of each other differed by over 0.5 eV in the vacuum's step, and by up to 1.9 eV, or 30% of an ionisation energy.", "In PBEsol, Quantum ESPRESSO's energies for each area differ from VASP's by 1.1% on average, in 82 of our bare films.", "On average over the 12 of our bare MgO films that had both, one-shot HSE06 differs from self-consistent HSE06 by 0.3% in the energy for each area, +0.18 eV (+3.1%) in the ionisation energy and +0.05 eV (+1.3%) in the gap."], "thickness_at_the_crystal's_density_nm": 1.5, "r²SCAN+rVV10_phase": "Of the 120 bonds that its middle has as cut, it has broken 0, and it has made 0 new. As vectors they lie 0.02 Å from the crystal's. The coordination there is 6.0. So it keeps its phase.", "energies": {"about": "The film's energy over that of its crystal and the gases, for the area of its two faces, so it's their mean. The cell takes up 4 H2O, as free molecules at 0 K.", "surface_energy_J_per_m2": {"r²SCAN+rVV10": 0.335, "r²SCAN": 0.245, "PBEsol": 0.256, "LDA": 0.153, "one-shot HSE06": 0.27, "spread_as_percent_of_the_main_value": 54}, "the_compound's_usual_phase": "rock salt (Fm-3m)", "the_film's_energy_over_that_phase's_crystal_and_the_gases_meV_per_cation": {"r²SCAN+rVV10": 51.3, "r²SCAN": 37.5, "PBEsol": 39.2, "LDA": 23.4, "one-shot HSE06": 41.3}, "coverage": "5.10 × (H2O taken up) per nm²", "energy_of_the_change_from_the_bare_film_eV": {"for": "each (H2O taken up)", "r²SCAN+rVV10": -2.11, "r²SCAN": -1.983, "PBEsol": -1.825, "LDA": -2.184, "one-shot HSE06": -1.796, "methods_agree_on_the_sign": "yes"}}, "r²SCAN+rVV10_stress": {"about": "The film's stress beyond its crystal's, as the mean of its two faces. It's positive where a face would shrink, and x is along the cell's first axis.", "surface_stress_N_per_m": {"xx": 0.54, "yy": -0.45, "xy": 0.33}}, "levels_eV": {"the_top's_vacuum_over_the_bottom's": {"r²SCAN+rVV10": -0.01, "r²SCAN": -0.01, "PBEsol": -0.01, "LDA": -0.01}, "about_the_edges": "Against the vacuum beside each face. The film's own edges are its last filled and first empty levels, wherever in the film they lie. The crystal's edges are those of the bulk, placed by the mean potential at the middle layers' cations, so they leave out surface states and confinement.", "the_film's_own_edges": {"r²SCAN+rVV10": {"top": {"ionisation_energy": 5.11, "electron_affinity": 1.01}, "bottom": {"ionisation_energy": 5.11, "electron_affinity": 1.02}, "gap": 4.09}, "one-shot HSE06": {"top": {"ionisation_energy": 5.89, "electron_affinity": 0.98}, "bottom": {"ionisation_energy": 5.9, "electron_affinity": 0.98}, "gap": 4.91}}, "the_crystal's_edges": {"r²SCAN+rVV10": {"top": {"ionisation_energy": 5.08, "electron_affinity": -0.66}, "bottom": {"ionisation_energy": 5.09, "electron_affinity": -0.66}, "gap": 5.75}, "one-shot HSE06": {"top": {"ionisation_energy": 5.86, "electron_affinity": -0.74}, "bottom": {"ionisation_energy": 5.87, "electron_affinity": -0.73}, "gap": 6.6}}, "change_in_the_crystal's_ionisation_energy_from_the_bare_film_as_the_faces'_mean": {"r²SCAN+rVV10": -0.52, "one-shot HSE06": -0.52, "methods_agree_on_the_sign": "yes"}}, "r²SCAN+rVV10_structure": {"about": "Coordinations are Hoppe's effective ones, with their weighted bond lengths. An anion's charge is Bader's, with its hydrogens'. A face's anions are those down to 1.2 Å under its outer layer of cations.", "space_group_within_0.05_A": "P-1", "its_cut_leaves_two_like_faces": true, "the_crystal": {"coordination": 6.0, "bond_A": 2.093, "bader_charge_e": 1.67, "anions": ["2 O on 6 cations at 2.09 Å, -1.67 e"]}, "layers_of_cations_from_the_top": {"coordination": [4.8, 5.8, 6.0, 6.0, 6.0, 6.0, 6.0, 6.0, 6.0, 6.0, 6.0, 6.0, 6.0, 6.0, 5.8, 4.8], "bond_A": [2.019, 2.098, 2.092, 2.086, 2.098, 2.095, 2.093, 2.094, 2.094, 2.093, 2.095, 2.098, 2.086, 2.092, 2.098, 2.019], "bader_charge_e": [1.67, 1.68, 1.67, 1.67, 1.67, 1.67, 1.67, 1.67, 1.67, 1.67, 1.67, 1.67, 1.67, 1.67, 1.68, 1.67]}, "spacings_between_them_A": [0.713, 1.076, 0.92, 0.925, 0.938, 0.943, 0.931, 0.941, 0.931, 0.943, 0.938, 0.925, 0.92, 1.076, 0.713], "their_changes_from_the_crystal's_percent": [-23.9, 15.0, -1.7, -1.2, 0.2, 0.8, -0.6, 0.5, -0.6, 0.8, 0.2, -1.2, -1.7, 15.0, -23.8], "each_face's_anions_and_any_foreign_ones_inside": {"top": ["2 O on 5 cations at 2.06 Å, -1.65 e", "2 OH on 2 cations at 2.02 Å, -0.84 e", "2 OH on 4 cations at 2.10 Å, -0.87 e"], "bottom": ["2 O on 5 cations at 2.06 Å, -1.65 e", "2 OH on 2 cations at 2.02 Å, -0.84 e", "2 OH on 4 cations at 2.10 Å, -0.87 e"]}, "cell_A": [[8.374, 0.0, 0.0], [2.093, 4.681, 0.0], [0.0, 0.0, 31.4]], "fractional_positions": {"H": "0.9560 0.0081 0.7776; 0.4560 0.0080 0.7776; 0.6697 0.2661 0.7439; 0.1697 0.2661 0.7439; 0.8815 0.5345 0.2561; 0.3815 0.5345 0.2561; 0.5952 0.7925 0.2224; 0.0949 0.7925 0.2224", "O": "0.9988 0.0685 0.7530; 0.4987 0.0685 0.7530; 0.6453 0.4182 0.7232; 0.1453 0.4182 0.7232; 0.3006 0.8000 0.6926; 0.8006 0.8000 0.6926; 0.9493 0.2040 0.6644; 0.4493 0.2040 0.6644; 0.6008 0.5995 0.6348; 0.1008 0.5995 0.6348; 0.2502 0.0011 0.6041; 0.7502 0.0011 0.6041; 0.9006 0.4001 0.5746; 0.4006 0.4001 0.5746; 0.5505 0.8002 0.5448; 0.0505 0.8002 0.5448; 0.2005 0.2005 0.5149; 0.7005 0.2005 0.5149; 0.3505 0.6003 0.4851; 0.8505 0.6003 0.4851; 0.0005 0.0005 0.4552; 0.5005 0.0005 0.4552; 0.6505 0.4006 0.4254; 0.1505 0.4006 0.4254; 0.8008 0.7996 0.3959; 0.3008 0.7996 0.3959; 0.9503 0.2012 0.3652; 0.4503 0.2012 0.3652; 0.6018 0.5967 0.3357; 0.1018 0.5967 0.3356; 0.7504 0.0006 0.3074; 0.2504 0.0006 0.3074; 0.4057 0.3824 0.2768; 0.9057 0.3824 0.2768; 0.5522 0.7321 0.2470; 0.0521 0.7320 0.2470", "Mg": "0.3911 0.4243 0.7203; 0.8911 0.4243 0.7203; 0.0437 0.8264 0.6976; 0.5437 0.8264 0.6976; 0.7015 0.1943 0.6633; 0.2015 0.1943 0.6633; 0.3498 0.6033 0.6340; 0.8498 0.6033 0.6340; 0.0009 0.9982 0.6046; 0.5009 0.9982 0.6046; 0.6503 0.4009 0.5747; 0.1503 0.4009 0.5747; 0.3005 0.8004 0.5446; 0.8005 0.8004 0.5446; 0.9505 0.2006 0.5150; 0.4505 0.2006 0.5150; 0.6005 0.6002 0.4850; 0.1005 0.6002 0.4850; 0.2506 0.0004 0.4554; 0.7506 0.0004 0.4554; 0.9007 0.3998 0.4253; 0.4007 0.3998 0.4253; 0.5502 0.8024 0.3955; 0.0502 0.8024 0.3955; 0.7012 0.1974 0.3660; 0.2012 0.1974 0.3660; 0.3495 0.6064 0.3367; 0.8495 0.6064 0.3367; 0.5073 0.9742 0.3024; 0.0073 0.9742 0.3024; 0.6599 0.3763 0.2797; 0.1600 0.3763 0.2797"}}, "run_times": ["a crystal's r²SCAN+rVV10 relaxation in VASP, with steps from PET-MAD (2 atoms): 89 s on 8 vCPUs (AMD EPYC).", "a search of the faces with the learned potential PET-MAD, 5 runs (32 to 76 atoms): 86 to 392 s each on 16 vCPUs (AMD EPYC).", "a film's r²SCAN+rVV10 relaxation in VASP, with steps from PET-MAD (32 atoms): 383 s on 16 vCPUs (AMD EPYC).", "a film's r²SCAN+rVV10 relaxation in VASP, with steps from PET-MAD, 2 runs (76 atoms): 486 to 805 s each on 32 vCPUs (AMD EPYC).", "relaxations with the learned potential PET-MAD (76 atoms): 37 s on 8 vCPUs (Intel Xeon).", "a film's single points in VASP, in r²SCAN+rVV10, r²SCAN, PBEsol and the LDA, with Bader's charges by critic2 (76 atoms): 638 s on 32 vCPUs (Intel Xeon).", "a film's one-shot HSE06 single point in VASP, after one in r²SCAN+rVV10 (76 atoms): 997 s on 32 vCPUs (AMD EPYC).", "a crystal's single points in VASP, in r²SCAN+rVV10, r²SCAN, PBEsol and the LDA, with Bader's charges by critic2, 3 runs (2 to 4 atoms): 107 to 153 s each on 8 vCPUs (AMD EPYC).", "a crystal's one-shot HSE06 single point in VASP, after one in r²SCAN+rVV10, 3 runs (2 to 4 atoms): 71 to 126 s each on 8 vCPUs (AMD EPYC).", "a film's single points in VASP, in r²SCAN+rVV10, r²SCAN, PBEsol and the LDA, with Bader's charges by critic2 (32 atoms): 385 s on 16 vCPUs (AMD EPYC).", "a film's one-shot HSE06 single point in VASP, after one in r²SCAN+rVV10 (32 atoms): 362 s on 16 vCPUs (Intel Xeon).", "a molecule's r²SCAN+rVV10 relaxation in VASP, and its single points in the other functionals (3 atoms): 457 s on 16 vCPUs (AMD EPYC)."]}